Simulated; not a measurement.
{"formula": "CoIrGaAl", "space_group": "P4mm", "property": "relaxed structure and formation energy", "method": {"name": "r²SCAN", "program": "our DFT code", "known_error": "On magnetic metals in our tests, it missed measured formation enthalpies by 0.08 eV per atom and volumes by 2% on average. Its competing phases and elements may have used any of our builds. Put on one zero, their energies agreed within 0.13 meV per atom in nine of ten, but about one magnetic run in fifty ended in another state."}, "notes": ["A learned potential took the relaxation's first steps, and DFT finished it. No distortion of lower symmetry was looked for, except any that an order of spins or orbitals brings, so the crystal may be unstable against one.", "The values with spin–orbit coupling rest on a further run, with no atom moved and the spins started along c. All the others leave it out. In our tests on six compounds, our DFT code and VASP differed by 0.01 eV per atom on average in the coupling's effect on the formation energy.", "The hull is built from a list of measured and predicted phases of these elements, in the same method. Most of those were relaxed by a learned potential and then loosely by DFT, which in a few left the potential's cell as it was.", "In our tests the cohesive energies of 22 transition metals missed by 0.4 eV per atom on average, and a compound carries its elements' errors in proportion.", "The states at the Fermi level are averaged over about 0.1 eV.", "Our list of phases has no other structure of this formula, so none was compared.", "r²SCAN puts the magnetic metals Cr, Fe and Co too low in energy beside many of their compounds, so one that has been made can seem unstable, most of all where that element is among its competing phases. In our tests, the formation energies of CoSb, Co₂P, Zr₂Co, HfCo₂, FeGe, FeSi and Cr₃Si lay about 0.1 to 0.2 eV per atom above measured ones, but those of Pt's alloys with Cr or Fe (CrPt₃, FePt, FePt₃ and Fe₃Pt) lay about as far below.", "r²SCAN can give a metal moments that are too large, or that the real one lacks, and can choose the wrong order."], "caution": "Some of these results are doubtful; see the notes after them.", "structure": {"cell": {"a": 2.945, "c": 5.806}, "sites": [["Co", "1a", 0, 0, 0], ["Ir", "1a", 0, 0, 0.4984], ["Ga", "1b", 0.5, 0.5, 0.7722], ["Al", "1b", 0.5, 0.5, 0.2374]], "relaxed_in": "r²SCAN", "before_relaxation": {"source": "a calculated one from the Alexandria database", "space_group": "P4mm", "cell": {"a": 2.971, "c": 5.863}, "sites": [["Co", "1a", 0, 0, 0], ["Ir", "1a", 0, 0, 0.4969], ["Ga", "1b", 0.5, 0.5, 0.7719], ["Al", "1b", 0.5, 0.5, 0.2367]]}}, "values": {"formation_energy_eV_per_atom": -0.562, "energy_above_hull_meV_per_atom": 51, "cohesive_energy_eV_per_atom": 5.13, "band_gap_eV": 0.0, "states_at_fermi_level_per_eV_per_atom": 0.24, "unenhanced_sommerfeld_coefficient_mJ_per_K2_per_mol_of_atoms": 0.57, "density_g_per_cm3": 11.47, "volume_Å3_per_atom": 12.59, "magnetic_order": "ferromagnetic", "kind_of_order_is_decided_in_this_method": false, "net_moment_μB_per_formula_unit": 0.45, "formation_energy_with_spin_orbit_eV_per_atom": -0.548, "band_gap_with_spin_orbit_eV": 0.0, "states_at_fermi_level_with_spin_orbit_per_eV_per_atom": 0.23, "dimensions_of_bonding": 3, "is_polar": true, "nearest_neighbours_Å": {"Co–Ga": 2.47, "Co–Al": 2.5, "Ir–Al": 2.58}, "neighbours": {"Co": "4 Ga at 2.47 Å, 4 Al at 2.50 Å and 2 Ir at 2.89 and 2.91 Å", "Ir": "4 Al at 2.58 Å, 4 Ga at 2.62 Å, 2 Co at 2.89 and 2.91 Å and 4 Ir at 2.95 Å", "Ga": "4 Co at 2.47 Å, 4 Ir at 2.62 Å, 1 Al at 2.70 Å and 4 Ga at 2.95 Å", "Al": "4 Co at 2.50 Å, 4 Ir at 2.58 Å, 1 Ga at 2.70 Å and 4 Al at 2.95 Å"}, "shortest_distances_of_other_pairs_Å": {"Co–Co": 2.95}, "lowest_mixture_of_other_formulas": [{"formula": "CoGa", "space_group": "Pm-3m", "share_of_atoms": 0.5, "formation_energy_eV_per_atom": -0.189, "structure_is_from": "the Materials Project"}, {"formula": "IrAl", "space_group": "Pm-3m", "share_of_atoms": 0.5, "formation_energy_eV_per_atom": -1.037, "structure_is_from": "the Materials Project"}], "energy_above_that_mixture_meV_per_atom": 51}, "notes_on_the_results": {"notes": ["The formation energy is relative to ferromagnetic fcc Co (lower in r²SCAN than its usual form), fcc Ir, α-Ga and fcc Al.", "The magnetic order is undecided, since the lowest states are too close to rank with confidence."]}, "run_times": {"relaxation_and_ground_state": ["The learned potential PET-OMat, first guess at the structure, which DFT may not use (4 atoms): 9 s on 4 vCPUs (AMD EPYC).", "Our DFT code, r²SCAN single point, 10 runs: from 5 s (4 atoms, 576 k-points, light settings) to 30 s (16 atoms, 144 k-points, spin-polarised, light settings) on 4 vCPUs (AMD EPYC), summing to 2.4 min.", "Our DFT code, r²SCAN single point, 3 runs (spin-polarised): from 13 s to 28 s (both of those: 8 atoms, 2,048 k-points) on 16 vCPUs (AMD EPYC), summing to 55 s.", "Our DFT code, r²SCAN relaxation (4 atoms, 810 k-points, spin-polarised, 6 steps): 19 s on 4 vCPUs (AMD EPYC).", "Our DFT code, r²SCAN relaxation, 5 runs (spin-polarised): from 9 s (8 atoms, 392 k-points, 6 steps) to 26 s (4 atoms, 4,096 k-points, 5 steps) on 16 vCPUs (AMD EPYC), summing to 87 s.", "Our DFT code, r²SCAN single point with band energies (4 atoms, 4,096 k-points, bands at 364 k-points, spin-polarised): 15 s on 16 vCPUs (AMD EPYC).", "Our DFT code, r²SCAN single point with density of states (4 atoms, 2,744 k-points, spin-polarised): 35 s on 4 vCPUs (AMD EPYC).", "Our DFT code, r²SCAN+SOC single point with density of states (4 atoms, 2,744 k-points): 20 s on 16 vCPUs (AMD EPYC).", "Together these used 61 vCPU-minutes."]}}